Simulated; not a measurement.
{"formula": "Nb2C", "space_group": "Pbcn", "property": "electric field gradients and quadrupole couplings", "method": {"name": "r²SCAN", "program": "dft", "known_error": "In our tests on 74 crystals, 83 quadrupole couplings of various elements lay typically 10% from the measured ones, and within 25% four times in five, though small ones can be far off."}, "notes": ["The gradients are for atoms at rest. Vzz is the tensor's principal value of largest size. A coupling is the size of eQVzz/h, for the isotope's tabulated quadrupole moment Q (Stone, IAEA, INDC(NDS)-0833, 2021)."], "caution": "Some of these results are doubtful; see the notes after them.", "structure": {"cell": {"a": 4.961, "b": 6.255, "c": 5.429}, "sites": [["Nb", "8d", 0.2466, 0.1211, 0.0772], ["C", "4c", 0, 0.3778, 0.25]], "relaxed_in": "r²SCAN", "starting_structure": "a calculated one from the Alexandria database"}, "values": {"sites": {"Nb": {"Vzz_1e21_V_per_m2": -8.53, "asymmetry": 0.69, "Vzz_axis": "at 42° to its shortest bond (to C)", "isotope": "93Nb", "quadrupole_coupling_size_MHz": 66.0, "highest_NQR_line_MHz": 10.6}, "C": {"Vzz_1e21_V_per_m2": -0.38, "asymmetry": 0.33}}}, "ground_state": {"method": "r²SCAN", "program": "dft", "energy_above_hull_meV_per_atom": 17, "magnetic_order": "none"}, "notes_on_the_results": {"notes": ["By Löwdin's projections, Nb's d orbitals hold 4.09 electrons, and dxy + dx²−y² − (dxz + dyz)/2 − dz² is +0.04, with z along the axis of Vzz. These counts move charge from anions to cations, so they compare only between sites with like neighbours, and to about 0.03 electron. A positive imbalance makes Vzz more positive, but uneven p orbitals, which aren't counted, often outweigh it.", "At C, a coarser mesh of k-points may change the gradient by up to a quarter, or by 0.04 × 10²¹ V/m² where it is small.", "The remaining notes are on the crystal's structure and ground state.", "The crystal lies 17 meV per atom above another structure of this formula, one from the Materials Project in space group Pnma."]}, "run_times": {"this_property": ["r²SCAN single point with electric field gradients (12 atoms, 1,100 k-points): 10 s on 16 vCPUs (AMD EPYC).", "r²SCAN single point with electric field gradients (12 atoms, 500 k-points): 16 s on 4 vCPUs (AMD EPYC).", "r²SCAN single point (12 atoms, 500 k-points): 28 s on 4 vCPUs (AMD EPYC).", "Together these used 5.6 vCPU-minutes."]}}